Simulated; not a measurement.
{"formula": "La2Y3Sn4", "space_group": "P2_1/c", "property": "Bader charges", "method": {"name": "r²SCAN, with Bader's analysis of the density", "program": "our DFT code", "known_error": "In our tests on over 100 crystals, our DFT code's and VASP's mean charges of an element differed by 0.01 e in the median, and by about 0.3 e at most, in perchlorates, where our DFT code's match a calculation with all the electrons."}, "notes": ["Sites are numbered by element in the order of the structure's list, and are given only where an element's atoms differ by 0.05 e or more.", "A Bader charge is not an oxidation state: in a salt it's usually smaller, and in an alloy it also counts how the atoms share the space.", "Our own script averages the atoms' charges, and gives any maximum of the density on a bond between two like atoms of a non-metal or metalloid to those atoms.", "Electrons between the atoms, as in an electride, count as an atom's unless the density has a maximum there.", "The values leave out spin–orbit coupling."], "structure": {"cell": {"a": 8.456, "b": 8.399, "c": 8.186, "beta": 111.02}, "sites": [["La", "4e", 0.3064, 0.1795, 0.4384], ["Y", "2a", 0, 0, 0], ["Y", "4e", 0.2541, 0.6631, 0.261], ["Sn", "4e", 0.006, 0.1345, 0.6355], ["Sn", "4e", 0.414, 0.5413, 0.6613]], "relaxed_in": "r²SCAN", "starting_structure": "a calculated one from the Alexandria database"}, "values": {"mean_charges_e": {"La": 1.41, "Y": 1.55, "Sn": -1.86}, "charges_of_unlike_sites_e": {"Sn1": -1.83, "Sn2": -1.89}, "mean_basin_volumes_Å3": {"La": 26.0, "Y": 18.2, "Sn": 41.2}}, "ground_state": {"method": "r²SCAN", "program": "our DFT code", "energy_above_hull_meV_per_atom": 0, "magnetic_order": "none"}, "run_times": {"this_property": ["Our DFT code, r²SCAN single point with Bader charges (18 atoms, 180 k-points): 57 s on 16 vCPUs (Intel Xeon)."]}}